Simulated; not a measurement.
{"formula": "NaPu3Br8", "space_group": "R-3m", "property": "magnetic ordering temperature, exchange couplings and magnons", "method": {"name": "r²SCAN linear response, with a classical Monte Carlo", "program": "The DFT code and UppASD 6.0.2", "known_error": "Our tests had too few crystals with such spins to give its error, but a weak ferromagnet's temperature can be over ten times too high."}, "notes": ["These values belong to the calculated collinear order, which may well not be the real one, and another order would have others.", "The spins are turned slightly, with all the electrons free to relax, and the energy is mapped on E = −Σ J e·e over pairs of unit vectors, so a positive J favours parallel spins.", "The response is on a k-mesh of 343 points, with 132 empty bands and a smearing of 0.1 eV.", "The Curie–Weiss temperature is much rougher than an ordering temperature, and can have the wrong sign where couplings compete.", "The remaining notes are on the crystal's structure and ground state.", "A partly filled 5f shell has several states in r²SCAN, and a calculation can end in one that is up to 0.1 eV per atom above the lowest, with another gap and another ranking of the magnetic orders. In our tests, r²SCAN's volumes for metals with moments on plutonium ran from 6% too small to 10% too large. In our tests, r²SCAN put plutonium's dihalides, Pu₂Cl₅ and Pu₂Br₅ 50 to 150 meV per atom below mixtures of the metal and the trihalide. That is doubtful, since a study of the phase diagram of Pu and PuCl₃ found no lower chloride (Los Alamos report LADC-5728).", "The ground state's moments on plutonium are the spins alone, without the orbital moments that spin–orbit coupling brings. The real moments on plutonium, and their order, may be quite different, and in many such metals they vanish.", "Without a U, r²SCAN+rVV10 can turn an insulating oxide or halide with moments into a metal.", "r²SCAN+rVV10 can give a metal moments that are too large, or that the real one lacks, and can choose the wrong order."], "caution": "Some of these results are doubtful; see the notes after them.", "values": {"curie_temperature_K": null}, "structure": {"cell": {"a": 8.727, "c": 18.275}, "sites": [["Na", "3a", 0, 0, 0], ["Pu", "9e", 0.5, 0, 0], ["Br", "6c", 0, 0, 0.2456], ["Br", "18h", 0.1672, 0.8328, 0.5824]], "relaxed_in": "r²SCAN+rVV10", "starting_structure": "a calculated one from the Alexandria database"}, "ground_state": {"method": "r²SCAN+rVV10", "program": "dft", "energy_above_hull_meV_per_atom": 30, "magnetic_order": "ferromagnetic", "kind_of_order_is_decided_in_this_method": false}, "notes_on_the_results": {"notes": ["Because of the f moments of Pu, none of the figures below is given as a value.", "An oxide or a halide without a gap is often a false metal, whose couplings can be far from the real crystal's.", "In this calculation it is a metal. Its spins are Pu 5.67 μB, with what they induce around them. Spin–orbit coupling is left out, and the functional describes the f moments of Pu badly, so what follows may be far from the truth.", "The chief couplings in meV, each with the first atom's number of such neighbours: Pu–Pu +7.23 (4 at 4.36 Å), +0.13 (4 at 6.59 Å), +0.28 (4 at 8.73 Å), +0.06 (2 at 8.73 Å).", "All of one atom's couplings add up to: Pu +30.9 meV. The model fades them out between 7 and 14 Å, and each sum is of the faded ones, though the chief couplings are given whole.", "In the model this order is stable against every small turn, so no spiral, canting or other order lies lower.", "In a classical Monte Carlo (UppASD) it orders at 68 K, against 120 K in mean field. The Curie–Weiss temperature is +120 K.", "Magnons, by UppASD's linear spin-wave theory without anisotropy: their band is 16 meV wide, and the stiffness D of ħω = Dq² is 28 meV Å², the geometric mean of three principal values that run from 6.9 to 57. That is an exchange stiffness A of 0.48 pJ/m. The higher magnons would be broadened by the electrons' spin flips.", "The remaining notes are on the crystal's structure and ground state.", "The magnetic order is undecided, since the lowest states are too close to rank with confidence.", "The ground state's Fermi level lies about 0.1 eV below a gap of about 0.3 eV, with 1 hole between them for every 12 atoms. DFT can miss strong correlation in the 5f bands of plutonium, so the real states at the Fermi level may be quite different.", "Spin–orbit coupling takes the ground state's density of states at the Fermi level from 0.60 to 0.82 per eV per atom. So large a change may come from a sharp peak, and is then unreliable."]}, "run_times": {"this_property": ["r²SCAN single point (12 atoms, 50 k-points, spin-polarised, light settings): 41 s on 4 vCPUs (Intel Xeon).", "r²SCAN single point with exchange couplings (12 atoms, 7×7×7 k-mesh, spin-polarised): 30 min on 16 vCPUs (Intel Xeon).", "UppASD, classical Heisenberg Monte Carlo temperature scan with the model's ground state and spin waves (3 spins and 132 couplings per cell, supercells of some thousands of spins): 17 s on 16 vCPUs (Intel Xeon).", "Together these used 8.1 vCPU-hours."]}}